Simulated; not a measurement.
{"formula": "CaAg3Al5", "space_group": "Cmcm", "property": "plasma frequency and Fermi velocity", "method": {"name": "r²SCAN", "program": "The DFT code and BoltzTraP2 26.3.1", "known_error": "In our tests on 28 metals, its plasma frequencies missed the measured ones by 13% in the median and were mostly too high, most of all in the magnets Fe and FeSn, at 1.7 and 2.6 times the measured."}, "notes": ["BoltzTraP2 interpolated the bands from 795 irreducible k-points. The sums over the Fermi surface are at 300 K, without spin–orbit coupling. The plasma frequency is Drude's, unscreened. All electrons are taken to have one mean free path λ, which isn't calculated. Correlations that make electrons heavier are left out."], "structure": {"cell": {"a": 4.027, "b": 13.291, "c": 13.16}, "sites": [["Ca", "4c", 0, 0.1435, 0.25], ["Ag", "4c", 0, 0.8507, 0.25], ["Ag", "8f", 0, 0.3853, 0.5577], ["Al", "4a", 0, 0, 0], ["Al", "8f", 0, 0.1945, 0.5595], ["Al", "8f", 0, 0.4375, 0.1479]], "relaxed_in": "r²SCAN", "starting_structure": "a calculated one from the Alexandria database"}, "values": {"plasma_frequency_eV": 3.96, "rms_fermi_velocity_1e5_m_per_s": 6.82, "resistivity_times_mean_free_path_1e-16_ohm_m2": 22.4, "lowest_plasma_frequency_eV": 3.29, "highest_plasma_frequency_eV": 4.67, "resistivity_times_mean_free_path_along_best_axis_1e-16_ohm_m2": 17.4, "resistivity_times_mean_free_path_along_worst_axis_1e-16_ohm_m2": 31.1}, "ground_state": {"method": "r²SCAN", "program": "dft", "energy_above_hull_meV_per_atom": 78, "magnetic_order": "none"}, "notes_on_the_results": {"notes": ["The plasma frequency is 4.67 eV along a, 3.80 along c and 3.29 along b, with a root mean square of 3.96. On their own k-mesh, these sums have 0.25 states per eV and atom at the Fermi level.", "The resistivity times λ is 17.4 × 10⁻¹⁶ Ω m² along a, 22.7 along c and 31.1 along b, with a harmonic mean of 22.4."]}, "run_times": {"this_property": ["r²SCAN single point with band energies, 7 runs (18 atoms, 180 k-points): from 19 s (bands at 54 k-points) to 64 s (bands at 320 k-points) on 16 vCPUs, summing to 4.3 min.", "BoltzTraP2, band interpolation and Boltzmann transport, 4 runs (18 atoms): from 6 s (8 bands, 54 irreducible k-points) to 10 s (9 bands, 795 irreducible k-points) on 4 vCPUs (AMD EPYC), summing to 30 s.", "Together these used 71 vCPU-minutes."]}}